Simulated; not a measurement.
{"formula": "LaPtAuSi2", "space_group": "P4/nmm", "property": "Mössbauer parameters", "of": {"nucleus": "197Au"}, "method": {"name": "r²SCAN", "program": "dft", "known_error": "Those of linear gold(I) were 11 to 38% too small, and those of square-planar gold(III) up to 1.9 mm/s off, most of all where the measured one is near zero."}, "notes": ["Spin–orbit coupling is left out, which can move the gradients at and beside Pt and Au. In our tests it moved some heavy elements' by next to nothing, and Bi's in Bi₂Se₃ by over half.", "The line was fitted to shifts from −1.47 to +2.45 mm/s, so one outside that range may be further off."], "values": {"sites": {"Au": {"isomer_shift_mm_per_s": null, "quadrupole_splitting_mm_per_s": -1.71, "Vzz_1e21_V_per_m2": -16.2, "asymmetry": 0, "Vzz_axis": "along c"}}}, "structure": {"origin_choice": 2, "cell": {"a": 4.34, "c": 10.044}, "sites": [["La", "2c", 0.25, 0.25, 0.2571], ["Pt", "2c", 0.25, 0.25, 0.6142], ["Au", "2a", 0.75, 0.25, 0], ["Si", "2b", 0.75, 0.25, 0.5], ["Si", "2c", 0.25, 0.25, 0.8564]], "relaxed_in": "r²SCAN", "starting_structure": "a guess, made by putting other elements into another crystal's structure, and relaxing or resizing it with learned potentials"}, "ground_state": {"method": "r²SCAN", "program": "dft", "energy_above_hull_meV_per_atom": 0, "magnetic_order": "none"}, "notes_on_the_results": {"notes": ["The parameters are for atoms at rest. Velocities are for the γ ray of 77.3 keV. The splitting has the sign of eQVzz, for the ground level's tabulated quadrupole moment Q of +547 mb (Stone, IAEA, INDC(NDS)-0833, 2021).", "At Au the isomer shift comes out as +2.50 mm/s.", "By Löwdin's projections in the DFT code, Au's d orbitals hold 9.56 electrons, and dxy + dx²−y² − (dxz + dyz)/2 − dz² is +0.04, with z along the axis of Vzz. These counts move charge from anions to cations, so they compare only between sites with like neighbours, and to about 0.03 electron. A positive imbalance makes Vzz more positive, but uneven p orbitals, which aren't counted, often outweigh it.", "The isomer shift is against a source in Pt, from the density at the nucleus by a straight line that is fitted to the measured shifts of 12 sites. It misses those by nearly a fifth of their range, so the shift isn't given as a value."]}, "run_times": {"this_property": ["r²SCAN single point with electric field gradients (10 atoms, 2,048 k-points): 94 s on 4 vCPUs (Intel Xeon).", "r²SCAN single point with electric field gradients on a coarser k-mesh as a check (10 atoms, 968 k-points): 64 s on 4 vCPUs (Intel Xeon).", "r²SCAN single point (10 atoms, 486 k-points): 25 s on 4 vCPUs (AMD EPYC).", "Together these used 12 vCPU-minutes."]}}